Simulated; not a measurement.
{"formula": "C9H3BrOS2", "space_group": "P-1", "property": "electric field gradients and quadrupole couplings", "method": {"name": "r²SCAN+rVV10", "program": "dft", "known_error": "In our tests on 74 crystals, 83 quadrupole couplings of various elements lay typically 10% from the measured ones, and within 25% four times in five, though small ones can be far off."}, "notes": ["The gradients are for atoms at rest. Vzz is the tensor's principal value of largest size. A coupling is the size of eQVzz/h, for the isotope's tabulated quadrupole moment Q (Stone, IAEA, INDC(NDS)-0833, 2021). A site's number counts its element's sites in the structure's order.", "Our tests had no ²H. Where water or a CH₃, NH₃ or NH₄ group turns, a measured coupling is an average, and can be far smaller.", "The remaining notes are on the crystal's structure and ground state.", "In a crystal of molecules, the gap in r²SCAN+rVV10 was typically 35 to 45% narrower than by G₀W₀ in our tests."], "caution": "Some of these results are doubtful; see the notes after them.", "structure": {"cell": {"a": 7.662, "b": 7.722, "c": 15.397, "alpha": 82.72, "beta": 80.64, "gamma": 73.62}, "sites": [["C", "2i", 0.0497, 0.5338, 0.2217], ["C", "2i", 0.1156, 0.6185, 0.1454], ["C", "2i", 0.1484, 0.7995, 0.1155], ["C", "2i", 0.1452, 0.3141, 0.4535], ["C", "2i", 0.1511, 0.335, 0.0968], ["C", "2i", 0.1703, 0.2056, 0.5386], ["C", "2i", 0.1736, 0.5042, 0.074], ["C", "2i", 0.2046, 0.0495, 0.6858], ["C", "2i", 0.2268, 0.781, 0.0219], ["C", "2i", 0.2455, 0.6083, 0.9982], ["C", "2i", 0.3277, 0.3499, 0.4242], ["C", "2i", 0.3444, 0.1832, 0.5607], ["C", "2i", 0.3362, 0.5844, 0.912], ["C", "2i", 0.3618, 0.0944, 0.6456], ["C", "2i", 0.3855, 0.7362, 0.8717], ["C", "2i", 0.3801, 0.7086, 0.5352], ["C", "2i", 0.4085, 0.4359, 0.3527], ["C", "2i", 0.4487, 0.268, 0.4884], ["H", "2i", -0.0029, 0.5826, 0.286], ["H", "2i", 0.1783, -0.0174, 0.7505], ["H", "2i", 0.1825, 0.2202, 0.0583], ["H", "2i", 0.2604, 0.7527, 0.5014], ["H", "2i", 0.3503, 0.5104, 0.2952], ["H", "2i", 0.4583, 0.7535, 0.8063], ["O", "2i", 0.0072, 0.364, 0.4169], ["O", "2i", 0.1216, 0.9301, 0.1579], ["S", "2i", 0.0332, 0.1162, 0.6201], ["S", "2i", 0.0596, 0.3144, 0.2069], ["S", "2i", 0.321, 0.9099, 0.9392], ["S", "2i", 0.3667, 0.5848, 0.6368], ["Br", "2i", 0.3903, 0.3676, 0.8577], ["Br", "2i", 0.4245, 0.9541, 0.2999]], "relaxed_in": "r²SCAN+rVV10", "starting_structure": "a measured one from the Crystallography Open Database"}, "values": {"sites": {"C1": {"Vzz_1e21_V_per_m2": -2.73, "asymmetry": 0.42}, "C2": {"Vzz_1e21_V_per_m2": 1.37, "asymmetry": 0.55}, "C3": {"Vzz_1e21_V_per_m2": 3.93, "asymmetry": 0.1}, "C4": {"Vzz_1e21_V_per_m2": 3.95, "asymmetry": 0.09}, "C5": {"Vzz_1e21_V_per_m2": -2.25, "asymmetry": 0.11}, "C6": {"Vzz_1e21_V_per_m2": -1.78, "asymmetry": 0.63}, "C7": {"Vzz_1e21_V_per_m2": 1.63, "asymmetry": 0.73}, "C8": {"Vzz_1e21_V_per_m2": -2.35, "asymmetry": 0.13}, "C9": {"Vzz_1e21_V_per_m2": -1.79, "asymmetry": 0.73}, "C10": {"Vzz_1e21_V_per_m2": 2.27, "asymmetry": 0.26}, "C11": {"Vzz_1e21_V_per_m2": 1.46, "asymmetry": 0.46}, "C12": {"Vzz_1e21_V_per_m2": 2.22, "asymmetry": 0.31}, "C13": {"Vzz_1e21_V_per_m2": 2.51, "asymmetry": 0.93}, "C14": {"Vzz_1e21_V_per_m2": 2.67, "asymmetry": 0.83}, "C15": {"Vzz_1e21_V_per_m2": -2.25, "asymmetry": 0.18}, "C16": {"Vzz_1e21_V_per_m2": -2.3, "asymmetry": 0.19}, "C17": {"Vzz_1e21_V_per_m2": -2.48, "asymmetry": 0.37}, "C18": {"Vzz_1e21_V_per_m2": 1.65, "asymmetry": 0.77}, "H1": {"Vzz_1e21_V_per_m2": 2.91, "asymmetry": 0.04, "isotope": "2H", "quadrupole_coupling_size_MHz": 0.201, "highest_NQR_line_MHz": 0.153}, "H2": {"Vzz_1e21_V_per_m2": 2.9, "asymmetry": 0.08, "isotope": "2H", "quadrupole_coupling_size_MHz": 0.201, "highest_NQR_line_MHz": 0.155}, "H3": {"Vzz_1e21_V_per_m2": 3.01, "asymmetry": 0.06, "isotope": "2H", "quadrupole_coupling_size_MHz": 0.208, "highest_NQR_line_MHz": 0.159}, "H4": {"Vzz_1e21_V_per_m2": 3.01, "asymmetry": 0.06, "isotope": "2H", "quadrupole_coupling_size_MHz": 0.208, "highest_NQR_line_MHz": 0.159}, "H5": {"Vzz_1e21_V_per_m2": 2.91, "asymmetry": 0.06, "isotope": "2H", "quadrupole_coupling_size_MHz": 0.201, "highest_NQR_line_MHz": 0.154}, "H6": {"Vzz_1e21_V_per_m2": 2.89, "asymmetry": 0.08, "isotope": "2H", "quadrupole_coupling_size_MHz": 0.2, "highest_NQR_line_MHz": 0.154}, "O1": {"Vzz_1e21_V_per_m2": -16.9, "asymmetry": 0.15, "isotope": "17O", "quadrupole_coupling_size_MHz": 10.5, "highest_NQR_line_MHz": 3.13}, "O2": {"Vzz_1e21_V_per_m2": -16.9, "asymmetry": 0.14, "isotope": "17O", "quadrupole_coupling_size_MHz": 10.4, "highest_NQR_line_MHz": 3.12}, "S1": {"Vzz_1e21_V_per_m2": 16.1, "asymmetry": 0.48, "isotope": "33S", "quadrupole_coupling_size_MHz": 27.1, "highest_NQR_line_MHz": 14.1}, "S2": {"Vzz_1e21_V_per_m2": 17.2, "asymmetry": 0.43, "isotope": "33S", "quadrupole_coupling_size_MHz": 28.8, "highest_NQR_line_MHz": 14.8}, "S3": {"Vzz_1e21_V_per_m2": 16.2, "asymmetry": 0.5, "isotope": "33S", "quadrupole_coupling_size_MHz": 27.2, "highest_NQR_line_MHz": 14.2}, "S4": {"Vzz_1e21_V_per_m2": 17.2, "asymmetry": 0.42, "isotope": "33S", "quadrupole_coupling_size_MHz": 28.9, "highest_NQR_line_MHz": 14.9}, "Br1": {"Vzz_1e21_V_per_m2": 78.0, "asymmetry": 0.05, "Vzz_axis": "towards a neighbouring C", "isotope": "79Br", "quadrupole_coupling_size_MHz": 583, "highest_NQR_line_MHz": 291}, "Br2": {"Vzz_1e21_V_per_m2": 76.9, "asymmetry": 0.05, "Vzz_axis": "towards a neighbouring C", "isotope": "79Br", "quadrupole_coupling_size_MHz": 574, "highest_NQR_line_MHz": 287}}}, "ground_state": {"method": "r²SCAN+rVV10", "program": "dft", "energy_above_hull_meV_per_atom": 332, "magnetic_order": "none"}, "notes_on_the_results": {"notes": ["By Löwdin's projections, Br1's p orbital along the axis of Vzz holds 1.17 electrons, and the two across it 1.94 each on average; Br2's p orbital along the axis of Vzz holds 1.18 electrons, and the two across it 1.94 each on average. These counts move charge from anions to cations, so they compare only between sites with like neighbours, and to about 0.03 electron. In our tests such counts followed large changes of a gradient, but not always those of about 10%.", "Where the asymmetry is near 1, Vzz's sign and axis say little.", "The remaining notes are on the crystal's structure and ground state.", "Its volume ends 8% smaller than in the measured structure from which it began. The calculation leaves out thermal and zero-point expansion."]}, "run_times": {"this_property": ["r²SCAN+rVV10 single point with electric field gradients (64 atoms, 50 k-points): 38 s on 16 vCPUs (Intel Xeon).", "r²SCAN+rVV10 single point (64 atoms, 50 k-points): 35 s on 16 vCPUs (AMD EPYC).", "Together these used 19 vCPU-minutes."]}}